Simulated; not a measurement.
{"material": "amorphous Be₂Ga₂O₅ on 4H-SiC", "family": "amorphous insulators on GaN and silicon carbide", "design": {"channel": "4H-SiC", "host": "Be", "guest": "Ga", "share": 0.5, "nitrogen": 0}, "what": "one cell of amorphous Be₂Ga₂O₅", "formula": "Be30Ga30O75", "method": "Quenched from the melt with the learned potential PET-MAD, which also gave the vibrations, and relaxed with its cell in r²SCAN (our DFT code). The gap with vibrations is from one snapshot, so its difference from the gap at rest is noisy. A gap is at Γ. It passes over one filled level for every 20 anions, and up to as many empty ones that are spread over fewer than ten atoms. The optical permittivity is from r²SCAN in VASP.", "check_against_measurements": {"summary": "Barriers for holes were compared with 18 photoemission values from three groups, mostly of simple oxides on GaN. A change of insulator within one group's values was 0.63 eV off, against 1.03 eV for predicting no change, but among the metal oxides alone it was hardly better than predicting no change. Barriers for electrons failed the same check (1.6 eV off, no better than no change), and oxynitrides, the interface's own dipole and the other properties are unchecked.", "properties": {"barrier for holes": {"bar": "missed, with an error in a change of 0.63 eV, where 0.5 was allowed and predicting no change gives 1.03", "least_change_taken_as_resolved": "0.65 eV"}}, "failed": {"barrier for electrons": "an error in a change of 1.63 eV, against a bar of 0.50 and 1.60 for predicting no change"}}, "known_limit": "Against 12 measured cases on GaN and SiC, ten of this method's conduction edges were within about 0.8 eV, as often high as low. MgO's was about 3 eV too low, and that of an oxide of Al and Ti 1.5 eV too high. So a change in the barrier for electrons between insulators was no better than predicting none.", "caveats": ["By our own rule, a cell is partly crystallised if its cations' strongest Bragg peak is over half a perfect crystal's. Glassy ones have 0.15 to 0.4 of it, and some lie between.", "The hybrid's gaps of these glasses can miss those of real films by about 2 eV either way. Silica's is 9.9 eV against a measured 8.9 (Afanas'ev and Stesmans, 2000), and MgO's barriers on GaN are 2.3 eV for holes and 0.1 for electrons, against a measured 1.2 and 2.8 (Supardan and colleagues, 2019)."], "quench_ps": 15.0, "partly_crystallised": false, "density_g_cm3": 4.175, "optical_permittivity_zz": 3.127, "gap_ev": {"r2scan": 3.51, "hse06": 4.673, "dielectric_dependent_pbe0": 6.122, "dielectric_dependent_pbe0_with_vibrations": 5.94}, "cations": {"Be": {"anions_around": 3.6, "median_bond_angstrom": 1.598}, "Ga": {"anions_around": 4.567, "median_bond_angstrom": 1.891}}, "largest_force_left_ev_angstrom": 0.055, "structure_from_learned_potential": {"lattice_angstrom": [[11.255, 0.0, 0.0], [0.0, 11.255, 0.0], [0.0, 0.0, 11.255]], "sites_fractional": [["Ga", 0.6899, 0.9566, 0.1113], ["O", 0.0269, 0.5909, 0.4862], ["O", 0.4745, 0.8491, 0.2388], ["Ga", 0.3379, 0.8198, 0.1257], ["Be", 0.3967, 0.0398, 0.7369], ["O", 0.4496, 0.6786, 0.6101], ["O", 0.6039, 0.0892, 0.1062], ["O", 0.9321, 0.7678, 0.3661], ["O", 0.5705, 0.6531, 0.1233], ["O", 0.7975, 0.2668, 0.0267], ["Ga", 0.8615, 0.3107, 0.3532], ["O", 0.2819, 0.0272, 0.6562], ["Ga", 0.6836, 0.459, 0.5223], ["Be", 0.9728, 0.8372, 0.482], ["Be", 0.4601, 0.1596, 0.503], ["O", 0.9323, 0.771, 0.0806], ["Ga", 0.6889, 0.1574, 0.9779], ["Ga", 0.8485, 0.7987, 0.9396], ["Ga", 0.663, 0.9247, 0.7964], ["O", 0.4083, 0.0827, 0.3969], ["Ga", 0.5682, 0.7287, 0.9681], ["Ga", 0.74, 0.5798, 0.11], ["O", 0.662, 0.0899, 0.834], ["O", 0.0753, 0.166, 0.0623], ["Ga", 0.2347, 0.8734, 0.6163], ["Be", 0.2792, 0.0411, 0.042], ["O", 0.5861, 0.1296, 0.5484], ["Be", 0.4489, 0.5641, 0.1232], ["Ga", 0.8984, 0.8369, 0.2255], ["O", 0.4633, 0.4815, 0.0126], ["Be", 0.9943, 0.4649, 0.0285], ["O", 0.0884, 0.6223, 0.7005], ["O", 0.203, 0.7895, 0.2805], ["O", 0.7039, 0.3102, 0.7037], ["O", 0.9479, 0.9738, 0.4983], ["Be", 0.0918, 0.3204, 0.8145], ["O", 0.7681, 0.6006, 0.5022], ["Ga", 0.1339, 0.1019, 0.689], ["O", 0.189, 0.7801, 0.9924], ["O", 0.6592, 0.8738, 0.9668], ["O", 0.2151, 0.3573, 0.7389], ["Be", 0.5459, 0.6295, 0.7049], ["O", 0.723, 0.9756, 0.6321], ["O", 0.4898, 0.2645, 0.2231], ["O", 0.6273, 0.52, 0.6636], ["O", 0.4043, 0.1632, 0.7993], ["O", 0.2941, 0.5578, 0.8775], ["O", 0.4061, 0.4914, 0.2545], ["Ga", 0.1314, 0.8758, 0.8615], ["Be", 0.1031, 0.3051, 0.0698], ["Ga", 0.8867, 0.6086, 0.3879], ["O", 0.3332, 0.6505, 0.125], ["O", 0.727, 0.8613, 0.2348], ["Ga", 0.8963, 0.9636, 0.6647], ["Be", 0.1454, 0.5385, 0.4317], ["Be", 0.0301, 0.4531, 0.2427], ["O", 0.1218, 0.8017, 0.5193], ["Be", 0.5009, 0.5185, 0.3511], ["Be", 0.6202, 0.4149, 0.7612], ["Ga", 0.3703, 0.3072, 0.7218], ["O", 0.253, 0.808, 0.7644], ["O", 0.3782, 0.1354, 0.0387], ["O", 0.9935, 0.3786, 0.7189], ["Ga", 0.319, 0.7197, 0.8879], ["O", 0.5803, 0.4159, 0.3994], ["O", 0.1823, 0.023, 0.3592], ["O", 0.2583, 0.2489, 0.331], ["Be", 0.0628, 0.7126, 0.0149], ["Be", 0.0446, 0.689, 0.5822], ["O", 0.5735, 0.8972, 0.4736], ["O", 0.0878, 0.1823, 0.82], ["O", 0.7349, 0.6687, 0.9605], ["Be", 0.9844, 0.6544, 0.783], ["Be", 0.2844, 0.1116, 0.3424], ["O", 0.8554, 0.6043, 0.7721], ["Be", 0.2206, 0.7703, 0.4189], ["Be", 0.4016, 0.6782, 0.4783], ["O", 0.0074, 0.3749, 0.1389], ["O", 0.8288, 0.8988, 0.8124], ["O", 0.3772, 0.2559, 0.5617], ["O", 0.0809, 0.5793, 0.0475], ["O", 0.7245, 0.2736, 0.2714], ["O", 0.6486, 0.7569, 0.7018], ["Ga", 0.695, 0.1475, 0.6816], ["Ga", 0.208, 0.4885, 0.9937], ["O", 0.2651, 0.965, 0.1546], ["Ga", 0.8681, 0.3041, 0.657], ["O", 0.2721, 0.6335, 0.43], ["Be", 0.1104, 0.1207, 0.9377], ["Be", 0.4958, 0.1783, 0.1105], ["O", 0.1417, 0.5109, 0.2927], ["Ga", 0.5197, 0.8246, 0.6138], ["Ga", 0.7857, 0.6822, 0.6443], ["Ga", 0.9584, 0.0979, 0.1541], ["O", 0.1833, 0.4327, 0.5147], ["Be", 0.1614, 0.9295, 0.2488], ["O", 0.061, 0.9557, 0.721], ["O", 0.9547, 0.179, 0.3123], ["Be", 0.4331, 0.5139, 0.8782], ["Be", 0.6366, 0.0028, 0.5309], ["O", 0.4985, 0.6422, 0.8407], ["Be", 0.7739, 0.3943, 0.9781], ["Ga", 0.2302, 0.283, 0.4898], ["Be", 0.5743, 0.4029, 0.9969], ["O", 0.4961, 0.9403, 0.7294], ["O", 0.0138, 0.9586, 0.2276], ["O", 0.6733, 0.4271, 0.1055], ["O", 0.9191, 0.7749, 0.6051], ["Be", 0.7833, 0.5568, 0.883], ["O", 0.0047, 0.7524, 0.8774], ["Ga", 0.6087, 0.7347, 0.2701], ["O", 0.4745, 0.4088, 0.7864], ["Be", 0.5946, 0.3155, 0.3001], ["O", 0.7564, 0.6341, 0.2613], ["O", 0.1098, 0.1777, 0.5414], ["O", 0.9145, 0.4607, 0.3168], ["O", 0.0849, 0.3828, 0.9389], ["O", 0.5124, 0.6518, 0.3838], ["Ga", 0.4401, 0.9247, 0.3773], ["O", 0.8632, 0.499, 0.9952], ["O", 0.8316, 0.0344, 0.0704], ["O", 0.2421, 0.3598, 0.094], ["Be", 0.438, 0.1905, 0.9293], ["O", 0.8671, 0.1414, 0.6706], ["O", 0.4219, 0.8133, 0.9798], ["Be", 0.7394, 0.3138, 0.144], ["Ga", 0.3435, 0.3412, 0.2187], ["Ga", 0.0395, 0.0789, 0.4166], ["O", 0.5481, 0.2614, 0.9819], ["O", 0.8123, 0.347, 0.5059], ["Ga", 0.2548, 0.6206, 0.2613], ["Ga", 0.1178, 0.4694, 0.6585], ["O", 0.3432, 0.8358, 0.4829], ["O", 0.1937, 0.014, 0.9321], ["O", 0.6829, 0.4468, 0.8858]]}, "structure_after_r2scan": {"lattice_angstrom": [[10.891, 0.023, 0.024], [0.023, 11.527, -0.169], [0.024, -0.169, 11.287]], "sites_fractional": [["Ga", 0.6858, 0.9592, 0.1143], ["O", 0.0267, 0.5959, 0.4805], ["O", 0.4728, 0.8463, 0.2399], ["Ga", 0.3308, 0.8169, 0.123], ["Be", 0.3994, 0.0398, 0.7368], ["O", 0.4502, 0.6785, 0.6073], ["O", 0.5975, 0.0885, 0.107], ["O", 0.9315, 0.7694, 0.3656], ["O", 0.571, 0.652, 0.12], ["O", 0.8018, 0.2727, 0.0202], ["Ga", 0.862, 0.3116, 0.3557], ["O", 0.2838, 0.0279, 0.655], ["Ga", 0.6841, 0.4629, 0.5195], ["Be", 0.9741, 0.8361, 0.4819], ["Be", 0.4634, 0.1547, 0.5033], ["O", 0.9344, 0.7737, 0.0793], ["Ga", 0.6969, 0.1541, 0.9872], ["Ga", 0.8463, 0.7988, 0.9397], ["Ga", 0.6634, 0.9268, 0.8022], ["O", 0.4136, 0.0801, 0.3951], ["Ga", 0.57, 0.727, 0.967], ["Ga", 0.7402, 0.5787, 0.1047], ["O", 0.663, 0.088, 0.8417], ["O", 0.0741, 0.1712, 0.0643], ["Ga", 0.2292, 0.8771, 0.622], ["Be", 0.2743, 0.0389, 0.0447], ["O", 0.5884, 0.121, 0.5552], ["Be", 0.4479, 0.5639, 0.1208], ["Ga", 0.8999, 0.8362, 0.2269], ["O", 0.4572, 0.4816, 0.0084], ["Be", 0.9968, 0.4678, 0.0284], ["O", 0.0923, 0.6207, 0.6947], ["O", 0.2019, 0.7919, 0.2817], ["O", 0.699, 0.304, 0.7079], ["O", 0.9485, 0.9704, 0.4994], ["Be", 0.0921, 0.3203, 0.8152], ["O", 0.7645, 0.6029, 0.4994], ["Ga", 0.1316, 0.1038, 0.6895], ["O", 0.1903, 0.78, 0.9945], ["O", 0.6642, 0.8715, 0.9702], ["O", 0.2152, 0.353, 0.7353], ["Be", 0.5454, 0.6292, 0.7029], ["O", 0.7246, 0.9711, 0.6396], ["O", 0.4862, 0.2669, 0.223], ["O", 0.6266, 0.5172, 0.6635], ["O", 0.4072, 0.1625, 0.7985], ["O", 0.2874, 0.5579, 0.8728], ["O", 0.4082, 0.4939, 0.2492], ["Ga", 0.1298, 0.8741, 0.866], ["Be", 0.1012, 0.3085, 0.0683], ["Ga", 0.8852, 0.6124, 0.3834], ["O", 0.3303, 0.6495, 0.1234], ["O", 0.7262, 0.864, 0.232], ["Ga", 0.8977, 0.957, 0.666], ["Be", 0.1478, 0.5379, 0.4319], ["Be", 0.027, 0.452, 0.2447], ["O", 0.1214, 0.8005, 0.5202], ["Be", 0.5046, 0.523, 0.3449], ["Be", 0.6195, 0.4135, 0.7595], ["Ga", 0.374, 0.3008, 0.7211], ["O", 0.2539, 0.809, 0.7656], ["O", 0.3711, 0.1352, 0.0368], ["O", 0.9907, 0.379, 0.7224], ["Ga", 0.3212, 0.7161, 0.8817], ["O", 0.5814, 0.4212, 0.3937], ["O", 0.1833, 0.0255, 0.3604], ["O", 0.2567, 0.2477, 0.3335], ["Be", 0.0633, 0.7108, 0.0158], ["Be", 0.0466, 0.689, 0.5797], ["O", 0.5776, 0.894, 0.4761], ["O", 0.0901, 0.1843, 0.823], ["O", 0.7362, 0.6676, 0.956], ["Be", 0.988, 0.6521, 0.781], ["Be", 0.2869, 0.1134, 0.3421], ["O", 0.8571, 0.6013, 0.7674], ["Be", 0.2225, 0.7716, 0.4198], ["Be", 0.4049, 0.6784, 0.4756], ["O", 0.0008, 0.3796, 0.1373], ["O", 0.8346, 0.9008, 0.8175], ["O", 0.3803, 0.2527, 0.5604], ["O", 0.0832, 0.5811, 0.0504], ["O", 0.7277, 0.2774, 0.2633], ["O", 0.6483, 0.7545, 0.7052], ["Ga", 0.6946, 0.144, 0.6908], ["Ga", 0.2165, 0.4892, 0.9984], ["O", 0.2643, 0.9636, 0.1543], ["Ga", 0.8658, 0.2997, 0.6571], ["O", 0.2724, 0.6361, 0.427], ["Be", 0.1065, 0.1225, 0.9391], ["Be", 0.4907, 0.1805, 0.1103], ["O", 0.1443, 0.5071, 0.2926], ["Ga", 0.5209, 0.8228, 0.6144], ["Ga", 0.7868, 0.6802, 0.6436], ["Ga", 0.96, 0.0994, 0.1585], ["O", 0.1811, 0.4326, 0.5135], ["Be", 0.1609, 0.9322, 0.2513], ["O", 0.0659, 0.9556, 0.7193], ["O", 0.9548, 0.1786, 0.317], ["Be", 0.4305, 0.5132, 0.8737], ["Be", 0.6408, 0.9975, 0.5359], ["O", 0.4948, 0.64, 0.8386], ["Be", 0.7765, 0.3944, 0.9695], ["Ga", 0.2279, 0.2834, 0.4926], ["Be", 0.5688, 0.3984, 0.9991], ["O", 0.4956, 0.9373, 0.7333], ["O", 0.0109, 0.961, 0.2276], ["O", 0.672, 0.4294, 0.1055], ["O", 0.9188, 0.7757, 0.6057], ["Be", 0.7843, 0.5555, 0.8781], ["O", 0.0062, 0.7494, 0.8757], ["Ga", 0.6089, 0.7369, 0.2665], ["O", 0.473, 0.4079, 0.7855], ["Be", 0.5946, 0.32, 0.2944], ["O", 0.7626, 0.6393, 0.2544], ["O", 0.1065, 0.1788, 0.5448], ["O", 0.9105, 0.4596, 0.3219], ["O", 0.088, 0.384, 0.9402], ["O", 0.5162, 0.6533, 0.3799], ["Ga", 0.4403, 0.9233, 0.3802], ["O", 0.8643, 0.5008, 0.9912], ["O", 0.8274, 0.0443, 0.0714], ["O", 0.2417, 0.3614, 0.0959], ["Be", 0.4362, 0.1881, 0.9303], ["O", 0.8696, 0.1406, 0.6702], ["O", 0.4231, 0.8102, 0.98], ["Be", 0.7503, 0.3239, 0.1403], ["Ga", 0.338, 0.346, 0.2249], ["Ga", 0.0358, 0.0786, 0.4214], ["O", 0.546, 0.2602, 0.9857], ["O", 0.8108, 0.3473, 0.5085], ["Ga", 0.2494, 0.6236, 0.2591], ["Ga", 0.1193, 0.4674, 0.662], ["O", 0.3445, 0.8366, 0.4852], ["O", 0.1835, 0.0115, 0.9366], ["O", 0.6831, 0.448, 0.8828]]}, "run_times": ["r²SCAN and HSE06 on the channel's crystal in our DFT code (8 atoms): 8 s on 16 vCPUs (Intel Xeon).", "melt, quench and vibrations of the glass with PET-MAD, 6 runs (135 atoms): 3,420 to 3,479 s each on 4 vCPUs (AMD EPYC).", "r²SCAN relaxation of the glass in our DFT code, 6 runs (135 atoms): 154 to 451 s each on 16 vCPUs (AMD EPYC).", "levels of the glass in our DFT code, once with HSE06 and twice with dielectric-dependent PBE0, 6 runs (135 atoms): 289 to 646 s each on 16 vCPUs (AMD EPYC, Intel Xeon).", "melt and quench of the insulator on the channel with PET-MAD, 10 runs (306 atoms): 882 to 3,652 s each on 16 vCPUs (AMD EPYC, Intel Xeon).", "r²SCAN relaxation of the stack in our DFT code, 10 runs (402 atoms): 173 to 358 s each on 16 vCPUs (AMD EPYC, Intel Xeon)."]}